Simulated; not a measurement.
{"fragment": "CH2CHCHCH", "formula": "C4H5", "face": "TiN(100)", "about": "Part of a network of reactions for the thermal atomic layer deposition of TiN on itself. The slab was cut from the crystal at rev-vdW-DF2's lattice (a = 4.230 Å), and is 6.4 Å thick, with its lowest 50% of atoms held and N and Ti outermost. In rev-vdW-DF2 it had the lowest surface energy of 6 endings with the film's own formula, of 6 low-index faces that aren't polar, each in its smallest cell. In rev-vdW-DF2's tests of this slab with Cl, CO and an adatom, a finer k-mesh than the energies' moved an energy of adsorption by up to 0.03 eV (1.4%), a wider cell (where the site was the same) by 0.010 eV (0.5%), and more held layers by 0.12 eV (6.2%), where the percentages are of those energies' mean size. Its low work function can bring the program's warning of density in the vacuum, but 7.5 Å more vacuum moved the energies of NH₃, NH₂ and Br by under 0.001 eV (0.1% of their binding). Vibrations are taken on a rigid slab, so by the reduced mass the stretch of a bond to one of its N, other than H's, can be a quarter or more too low.", "method": "Plane-wave PAW DFT. rev-vdW-DF2 made the structures and vibrations, from starts that learned potentials proposed, and r²SCAN+rVV10, optB88-vdW and RPBE are single points on those structures. optB88-vdW is close kin to rev-vdW-DF2, so their agreement shows little, and RPBE has no dispersion, so it binds large fragments too weakly. A star marks what is adsorbed. Each fragment is alone in its cell on a clean face, where a film that grows is crowded and rough. Energies are electronic, with no zero-point energy unless they say so. The slab is Ti48N48, with its lowest 48 atoms held, in a cell of 1.07 nm² by 25 Å, with a dipole correction. Its k-mesh is 2×2 shifted for structures and 3×3 for energies, which are extrapolated from a Gaussian smearing of 0.2 eV. Each energy had a search for lower electronic states. rev-vdW-DF2's also tested for a magnet, and the other methods have spin only where it found one. Free molecules and solids were relaxed in rev-vdW-DF2 too, in cells and meshes of their own, and each method has one cutoff for them and the slab. Atoms count as bonded within 1.22 times the sum of their covalent radii plus 0.1 Å, and hollows of different stacking aren't told apart. Wavenumbers are with the slab held still, so by the reduced mass the stretch of a bond to one of its atoms is too low, by up to about half where that atom is much the lighter.", "search": "The learned potential PET-MAD relaxed 112 starts, which were made by docking it at random sites. It then tried 64 changes to the lowest. Another learned potential relaxed 144 more starts. DFT relaxed 5 of the proposed structures.", "known_errors": ["Against 9 binding energies of H, O and small molecules on Ru, Rh and Ir, derived from measurements, the mean absolute error was 0.33 eV (29% of the mean size) in rev-vdW-DF2, 0.49 (43%) in r²SCAN+rVV10, 0.33 (29%) in optB88-vdW and 0.29 (25%) in RPBE. In rev-vdW-DF2, all of them were too strong. RPBE's error is mostly that of NH₃ and two alkanes, which it binds too weakly or not at all. In rev-vdW-DF2, 7 differences between them of over 0.2 eV (0.61 on average) were 25% off, and 100% had the right sign. So rev-vdW-DF2 missed our pass mark (0.2 eV and 25%, with differences under 50% off and 85% right in sign). Trends between faces are barely tested. No measured case had a halogen, a precursor or a large ligand, or was on Mo or a compound.", "A random 75 early fragments were searched again, about three times as hard and from another seed. In rev-vdW-DF2 that found a state over 0.1 eV lower (3% of a mean formation energy) in 6 of them, by at most 0.8 eV. The larger ones among them had had about 50 to 65 starts on PET-MAD, where later ones have 112."], "first_starts_that_became_something_else_on_PET-MAD": {"cyclo[CH2CHCHCH]*": 1}, "formation_energy_eV": {"reaction": "4 CH4(g) → CH2CHCHCH* + 5.5 H2(g)", "rev-vdW-DF2": 4.89, "r²SCAN+rVV10": 5.24, "optB88-vdW": 4.67, "RPBE": 6.03, "range": "1.36 eV, 26% of their mean size (0.57 eV without RPBE)", "signs": "agree"}, "in_rev-vdW-DF2": {"bonded": "C to 1 Ti (×2)", "bonds_to_the_slab_Å": {"C1–Ti(s)": [2.18], "C7–Ti(s)": [2.62]}, "own_bonds_Å": {"C1–H2": 1.1, "C1–C3": 1.35, "C3–H4": 1.1, "C3–C5": 1.46, "C5–H6": 1.1, "C5–C7": 1.36, "C7–H8": 1.09, "C7–H9": 1.09}, "bader_charge_e": -0.62, "bader_charges_e": {"C1": -0.37, "H2": -0.03, "C3": -0.08, "H4": -0.0, "C5": -0.04, "H6": 0.01, "C7": -0.15, "H8": 0.03, "H9": 0.02}, "work_function_eV": {"clean": 3.17, "with_it": 3.48}, "d_band_centre_of_the_bonded_atoms_when_clean_eV": 0.79, "largest_move_of_a_slab_atom_Å": 0.22, "wavenumbers_cm-1": "72 88 96 158 219 263 326 404 511 676 741 839 878 942 974 1048 1125 1258 1290 1380 1519 1555 2908 2939 2980 3040 3132", "poses_and_their_eV_above_it_on_the_structures_mesh": [["C to 1 Ti (×2)", 0.0], ["C to 1 N and 1 Ti; C to 1 Ti (×2)", 0.04], ["C to 1 Ti", 0.07]], "structure_Å": "C1 0.00 0.00 2.21; H2 0.45 0.91 2.66; C3 -0.92 -0.58 3.01; H4 -1.22 -0.11 3.96; C5 -1.65 -1.83 2.77; H6 -2.74 -1.81 2.93; C7 -1.07 -3.03 2.52; H8 0.02 -3.13 2.52; H9 -1.66 -3.95 2.51; Ti(s) 0.31 -0.23 0.07; Ti(s) -1.36 -2.69 -0.06"}, "run_times": ["a search for a fragment's poses with the learned potential PET-MAD (105 atoms): 602 s on 16 vCPUs (Intel Xeon).", "relaxations with a learned potential, and not DFT (105 atoms): 24 s on one shared H100.", "rev-vdW-DF2 relaxation of a slab, 6 runs (96 to 105 atoms): 72 to 420 s each on 16 vCPUs (AMD EPYC, Intel Xeon).", "rev-vdW-DF2 single point on a slab, with a search for lower electronic states, 3 runs (96 to 105 atoms): 53 to 1,087 s each on 16 vCPUs (AMD EPYC, Intel Xeon).", "r²SCAN+rVV10 single point on a slab, with a search for lower electronic states, 2 runs (96 to 105 atoms): 141 to 160 s each on 16 vCPUs (AMD EPYC).", "optB88-vdW single point on a slab, with a search for lower electronic states, 2 runs (96 to 105 atoms): 53 to 63 s each on 16 vCPUs (AMD EPYC).", "RPBE single point on a slab, with a search for lower electronic states, 2 runs (96 to 105 atoms): 55 to 125 s each on 16 vCPUs (AMD EPYC, Intel Xeon).", "rev-vdW-DF2 force constants of an adsorbate by finite differences in the DFT code, 2 runs (105 atoms): 409 to 496 s each on 16 vCPUs (AMD EPYC)."]}